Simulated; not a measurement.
{"formula": "La2ScAlS6", "space_group": "P2_1/c", "property": "dielectric response", "method": {"name": "r²SCAN perturbation theory, at 0 K", "program": "dft"}, "notes": ["The indices and the reflectance, at normal incidence, hold well below the gap and above the vibrations, and the polarisability is by Clausius and Mossotti's relation. A single permittivity is a mean over directions, and the single index and the reflectance follow from the mean electronic permittivity. The principal indices are listed lowest first, and the birefringence is their spread.", "Tensors have x along a and y in the plane of a and b, and a Born tensor is that of the atom at its site's listed position, with a row for each direction of the field. An element's sites are numbered in the structure's order.", "The listed frequencies are harmonic, at Γ and transverse, with each degenerate set given once. Stability away from Γ wasn't calculated.", "The remaining notes are on the crystal's structure and ground state.", "The gap in r²SCAN is typically 20 to 30% too narrow, by our tests."], "caution": "Some of these results are doubtful; see the notes after them.", "values": {"static_permittivity": 21.8, "electronic_permittivity": 7.08, "ionic_permittivity": 14.7, "refractive_index": 2.66, "principal_refractive_indices": [2.639, 2.659, 2.685], "birefringence": 0.046, "reflectance_below_the_gap": 0.206, "electronic_polarisability_Å3_per_formula_unit": 34.8, "static_permittivity_tensor": [[23.0, 0, -0.1], [0, 22.6, 0], [-0.1, 0, 19.8]], "electronic_permittivity_tensor": [[6.97, 0, 0.01], [0, 7.21, 0], [0.01, 0, 7.07]], "born_charges_e": [{"site": "La", "mean": 4.24, "tensor": [[4.3, -0.28, 0.05], [-0.09, 4.32, 0.01], [-0.07, -0.1, 4.09]]}, {"site": "Sc", "mean": 4.07, "tensor": [[3.83, -0.34, 0.29], [0.05, 4.26, 0.18], [-0.11, -0.01, 4.13]]}, {"site": "Al", "mean": 3.78, "tensor": [[3.55, -0.4, -0.27], [0, 3.98, -0.1], [0.15, 0.01, 3.82]]}, {"site": "S1", "mean": -2.72, "tensor": [[-2.64, -0.44, 0.08], [-0.55, -2.21, -0.02], [0.16, -0.11, -3.31]]}, {"site": "S2", "mean": -2.72, "tensor": [[-2.58, 0.39, -0.34], [0.44, -3.22, 0.28], [-0.28, 0.2, -2.38]]}, {"site": "S3", "mean": -2.72, "tensor": [[-2.77, -0.42, 0.2], [-0.51, -3.01, 0.03], [0.17, 0.06, -2.38]]}], "infrared_active_frequencies_cm-1": [68, 83, 89, 116, 119, 123, 127, 137, 153, 167, 171, 172, 178, 190, 194, 206, 207, 219, 221, 227, 249, 259, 262, 285, 295, 300, 301, 309, 310, 321, 330, 343, 345], "permittivity_that_each_adds": [0.0, 0.0, 0.05, 0.79, 0.0, 0.66, 1.23, 0.03, 0.0, 0.87, 0.83, 2.87, 0.11, 0.81, 0.53, 1.0, 0.15, 2.12, 0.96, 0.07, 0.07, 0.0, 0.03, 0.15, 0.06, 0.18, 0.23, 0.01, 0.26, 0.07, 0.0, 0.57, 0.0], "other_optical_frequencies_cm-1": [78, 80, 91, 99, 108, 117, 160, 167, 174, 178, 190, 195, 205, 228, 233, 239, 244, 256, 268, 273, 282, 329, 344, 359], "highest_polar_longitudinal_frequency_cm-1": 410}, "structure": {"cell": {"a": 6.523, "b": 7.056, "c": 11.451, "beta": 124.4}, "sites": [["La", "4e", 0.282, 0.0912, 0.752], ["Sc", "2a", 0, 0, 0], ["Al", "2d", 0.5, 0, 0.5], ["S", "4e", 0.1547, 0.0204, 0.2585], ["S", "4e", 0.2449, 0.6839, 0.0508], ["S", "4e", 0.3709, 0.1977, 0.052]], "relaxed_in": "r²SCAN", "starting_structure": "a calculated one from the Alexandria database"}, "ground_state": {"method": "r²SCAN", "program": "dft", "energy_above_hull_meV_per_atom": 28, "magnetic_order": "none"}, "notes_on_the_results": {"notes": ["The k-mesh may be coarse for the vibrations. It wasn't refined further, since a small error in their forces would change the static permittivity by under 4%.", "Of the 14.7 that the ions add to the mean permittivity, 2.87 comes from the vibration at 172 cm⁻¹ (kinetic energy 43% S, 28% Sc and 27% Al), 2.12 from that at 219 cm⁻¹ (66% S and 25% Al) and 1.23 from that at 127 cm⁻¹ (54% S, 20% La and 17% Sc). The lowest vibration that adds 0.1 or more is at 116 cm⁻¹ (35% La, 30% Sc, 24% S and 11% Al), and adds 0.79. The polar vibrations' mean frequency, weighted by what each adds and taken over inverse squares, is 174 cm⁻¹.", "The lowest optical vibration's kinetic energy is 71% La and 19% S, and the highest one's 100% S.", "The structure's symmetry forbids piezoelectricity."], "on_the_method": {"known_error": "In our tests against measurements, in r²SCAN, electronic permittivities over 5, in transition metals' compounds, were typically 16% too high (12 crystals), and static ones from 20 to 40 were 16% off (20, mostly measured at room temperature)."}}, "run_times": {"this_property": ["r²SCAN DFPT Γ-point phonons, permittivity and Born charges with their ground state (20 atoms, 36 k-points, further k-points of its own for the field's response): 1.7 min on 16 vCPUs (Intel Xeon)."]}}